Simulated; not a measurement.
{"formula": "MoNi4Pd3", "space_group": "I4/mmm", "property": "Bader charges", "method": {"name": "r²SCAN, with Bader's analysis of the density", "program": "our DFT code", "known_error": "In our tests on over 100 crystals, our DFT code's and VASP's mean charges of an element differed by 0.01 e in the median, and by about 0.3 e at most, in perchlorates, where our DFT code's match a calculation with all the electrons."}, "notes": ["Sites are numbered by element in the order of the structure's list, and are given only where an element's atoms differ by 0.05 e or more.", "A Bader charge is not an oxidation state: in a salt it's usually smaller, and in an alloy it also counts how the atoms share the space.", "Our own script averages the atoms' charges, and gives any maximum of the density on a bond between two like atoms of a non-metal or metalloid to those atoms.", "Electrons between the atoms, as in an electride, count as an atom's unless the density has a maximum there."], "structure": {"cell": {"a": 3.807, "c": 14.049}, "sites": [["Mo", "2a", 0, 0, 0], ["Ni", "8g", 0, 0.5, 0.1206], ["Pd", "2b", 0, 0, 0.5], ["Pd", "4e", 0, 0, 0.2516]], "relaxed_in": "r²SCAN", "starting_structure": "a calculated one from the Alexandria database"}, "values": {"mean_charges_e": {"Mo": 0.87, "Ni": 0.04, "Pd": -0.34}, "charges_of_unlike_sites_e": {"Pd1": -0.51, "Pd2": -0.25}, "mean_basin_volumes_Å3": {"Mo": 13.1, "Ni": 11.0, "Pd": 14.9}}, "ground_state": {"method": "r²SCAN", "program": "our DFT code", "energy_above_hull_meV_per_atom": 97, "magnetic_order": "none"}, "run_times": {"this_property": ["Our DFT code, r²SCAN single point with Bader charges (8 atoms, 972 k-points): 28 s on 4 vCPUs (AMD EPYC)."]}}